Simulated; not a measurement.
{"material": "amorphous Ge₁₄Se₅₀Te₃₆", "nominal_atomic_percent": {"Ge": 14.0, "Se": 50.0, "Te": 36.0}, "how_its_cells_were_made": "A learned potential (a NEP) cooled 6 melts of about 100 atoms (starting temperature 1200 K) at 0.7 K/ps, under 0.3 GPa, and another, PET-MAD, annealed them. VASP, in r²SCAN+rVV10 without spin, then relaxed each glass's atoms and volume at 0 K. The melts were cooled under a load, which was chosen to bring six trial glasses near their measured densities. So fast a quench leaves more disorder than a real glass has, and the composition may really crystallise or unmix.", "cell": "Number 2 of 6. One cell's values scatter about the glass's.", "atoms_in_the_cell": {"Ge": 14, "Se": 50, "Te": 36}, "structure": {"method": "A learned potential's quench, last relaxed in r²SCAN+rVV10 by our DFT code.", "cubic_cell_side_angstrom": 14.693, "positions_angstrom": {"Ge": [[6.83, 9.47, 11.29], [7.04, 3.65, 13.87], [6.89, 9.46, 7.5], [5.83, 0.2, 14.14], [9.94, 8.78, 7.08], [0.92, 12.97, 6.64], [4.99, 6.21, 12.59], [12.38, 4.69, 13.32], [10.52, 10.75, 11.28], [3.0, 1.2, 12.18], [1.75, 6.23, 14.51], [13.0, 7.51, 0.43], [7.08, 0.03, 7.66], [0.09, 1.94, 12.92]], "Se": [[5.91, 1.86, 6.61], [7.98, 7.36, 7.16], [4.99, 1.4, 1.36], [4.83, 11.22, 1.24], [6.85, 1.67, 12.57], [3.71, 4.83, 7.74], [1.53, 13.31, 0.33], [9.09, 8.89, 10.72], [0.07, 7.95, 13.62], [13.11, 8.7, 2.46], [10.58, 3.19, 13.77], [11.48, 2.95, 9.32], [6.29, 11.5, 12.32], [7.47, 13.42, 0.26], [3.26, 7.76, 1.1], [5.14, 6.54, 5.03], [8.26, 5.05, 12.35], [5.1, 4.81, 14.51], [13.19, 5.13, 0.84], [5.54, 10.21, 5.67], [10.85, 2.64, 3.26], [10.83, 7.71, 14.12], [4.28, 2.58, 10.76], [2.73, 11.73, 7.62], [2.1, 2.39, 14.07], [12.13, 14.42, 4.52], [11.56, 8.34, 8.75], [0.93, 0.65, 11.11], [1.6, 0.4, 7.5], [7.88, 2.94, 1.32], [5.71, 13.14, 8.62], [10.36, 11.59, 2.51], [10.74, 12.4, 9.54], [5.38, 9.38, 9.35], [2.7, 6.41, 12.17], [4.08, 13.89, 12.86], [12.79, 9.96, 11.42], [13.45, 12.29, 7.42], [6.16, 8.21, 13.26], [11.57, 6.61, 12.18], [13.05, 0.78, 14.06], [10.83, 8.67, 4.91], [6.42, 5.36, 10.88], [10.1, 11.5, 13.52], [8.82, 10.87, 7.49], [13.98, 3.9, 11.81], [1.95, 2.28, 2.79], [8.47, 1.03, 9.31], [8.43, 14.14, 5.78], [8.38, 6.63, 3.18]], "Te": [[10.6, 1.07, 7.82], [1.4, 13.01, 4.06], [0.82, 10.75, 14.64], [2.18, 9.17, 6.43], [3.36, 3.04, 4.75], [12.08, 11.93, 5.27], [14.06, 1.67, 7.76], [12.05, 6.41, 5.34], [9.79, 4.82, 8.71], [13.92, 8.79, 7.61], [2.02, 9.4, 10.91], [2.72, 7.22, 8.88], [13.85, 12.08, 12.36], [14.56, 3.9, 6.09], [9.48, 13.93, 13.14], [7.48, 10.55, 4.03], [1.47, 10.29, 3.8], [6.53, 4.88, 3.55], [10.17, 4.2, 1.46], [7.4, 13.21, 10.8], [7.9, 1.93, 4.97], [2.32, 3.32, 9.18], [3.16, 5.66, 3.66], [0.09, 6.35, 8.8], [1.03, 6.93, 4.94], [14.23, 14.41, 1.4], [10.06, 4.63, 6.0], [5.79, 14.24, 3.02], [12.82, 11.02, 1.46], [7.13, 8.64, 2.12], [3.68, 9.83, 14.34], [1.31, 11.9, 9.99], [11.96, 14.0, 11.08], [14.18, 2.85, 3.58], [4.06, 14.53, 5.06], [10.35, 14.14, 2.62]]}}, "density": {"method": "The volume that VASP's r²SCAN+rVV10 gave after the learned potential's quench.", "known_error": "It was about 4% under the measured density in 32 chalcogenide glasses and films.", "g_per_cm3": 5.0}, "thermal_conductivity": {"method": "Calculated by the harmonic theory of Allen and Feldman, in r²SCAN+rVV10 without spin, by our plane-wave PAW DFT code. That relaxed the cell's atoms again at its volume, to 0.003 eV/Å, and found its force constants by perturbation theory, at 300 eV and Γ. They were interpolated to 4×4×4 wavevectors, with the long-ranged forces of the Born charges. A mode's diffusivity sums its couplings to the others by the heat flux, and we gave that sum's delta function a Gaussian's standard deviation of 0.32 meV, which is four spacings of the lower half of the modes. The modes have Bose–Einstein statistics, and the structure is frozen at every temperature. Anharmonicity, the long free paths of sound waves, any electrons' heat and a film's interfaces are left out.", "known_error": "It usually reads low, and it failed its check on changes. For about 35 chalcogenide glasses and films at room temperature, it gave a median of about 0.75 of the measured value, and 0.6 to 1.15 for eight in ten. Most bulk selenides read about 0.7, as did Ge₂Sb₂Te₅, the best-measured film, while one laboratory's films and two Te-rich glasses mostly read high. It followed the changes among bulk Ge–Ga–Se glasses, but among like tellurides it did worse than assuming none. Other temperatures are unchecked, and many such glasses soften or crystallise below 600 K.", "at_300_k_w_per_m_k": 0.14, "along_x_y_and_z_at_300_k_w_per_m_k": [0.161, 0.144, 0.117], "by_temperature_w_per_m_k": {"100 K": 0.131, "150 K": 0.137, "200 K": 0.139, "250 K": 0.14, "300 K": 0.14, "400 K": 0.141, "500 K": 0.141, "600 K": 0.142}}, "dielectric_response": {"method": "Perturbation theory in r²SCAN+rVV10 by our DFT code, on one shifted k-point, with the ions' part from the harmonic modes at Γ. One soft mode can dominate that part in a cell.", "known_error": "These weren't checked against measurements, and defect levels in a quenched cell's gap can inflate them. In 99 chalcogenide cells the electronic constant was a median 6% above that of a method in VASP, and the static one 9%. In this cell, the program warned that the k-points may be too few for this response.", "electronic_dielectric_constant": 12.9, "static_dielectric_constant": 25.1, "mean_born_charges_e": {"Ge": 2.49, "Se": -1.36, "Te": 0.92}}, "run_times": ["r²SCAN+rVV10 relaxation, perturbation theory with a field and Allen–Feldman sums in our DFT code (100 atoms): 1,085 s on 16 vCPUs (AMD EPYC)."]}